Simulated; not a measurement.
{"material": "amorphous SiO₂/largely crystalline HfO₂ with an oxide layer of 50% Mg and 50% Tm, at 3.6×10¹⁴ cations/cm²", "family": "thinner and thicker dipole layers between amorphous silica and largely crystalline hafnia", "design": {"dopant": "Mg", "codopant": "Tm", "share": 50, "cations": 4}, "added_cations_1e14_per_cm2": {"Mg": 1.81, "Tm": 1.81}, "method": "Learned potentials made this structure. NEP89 quenched the two films, and PET-MAD relaxed them, and then, with every mass set to 25 u, melted the middle of the stack at 5000 K, held it at 3200 K for 4.5 ps, cooled it to 1400 K in 9 ps and then to 100 K, and relaxed it. r²SCAN in our DFT code at 500 eV (PAW, Γ point, dipole correction) then relaxed it for up to 12 steps, towards 0.12 eV/Å. Atoms tagged 0 stayed where the potentials put them, and those tagged 2 moved as one body. The undoped stacks' and crystalline oxides' values were calculated beforehand in our DFT code, with the same PAW files. A threshold shift is the vacuum step of a blank, which is the same stack with a layer of HfO₂, less this stack's. The learned potential is poor for open 4f shells, so it melted Lu in place of Tm, and only the DFT relaxation tells the two apart. There Tm is trivalent, with its 4f electrons held in the core, so their levels are left out of the gap. The blank's layer has as many cations as this one. What HSE06 adds to the blank is taken from a blank with eight. No cell was tested for whether bonds still join the silica to the hafnia.", "check_against_measurements": "At this dose the method failed its check. With La, Al and Y, mean shifts from the blank were 0.165 V off, where predicting no shift gives 0.166, though the three came out in the measured order. From the stack with no layer, which wasn't the check's zero, they were 0.05 V off. The measured values were interpolated or scaled from other doses, and the other elements and quantities are unchecked at this one. Measured with Mg alone, in other stacks: −0.2 V (Ritzenthaler et al., ICICDT 2015) and −0.5 V (Sato et al., VLSI Symposium 2008), both at unknown doses. No measured shift was compared for Tm.", "limits": "There is no silicon channel, gate metal or fixed charge, and the layer was put at the interface by hand. The potentials have no explicit long-range electrostatics. PET-MAD's energies favour large dipoles more than r²SCAN's do, so it probably exaggerates differences between layers. The slab's free faces can set its gap. The melt's height is fixed by an assumed volume for each oxide, which the added thickness mostly repeats.", "note": "This is one small glass. Its step scatters from glass to glass by 0.6 to 1.2 V, depending on the layer, so only the mean of many is a prediction. A state's shares are as our DFT code divides it among the atoms, and another division would give other shares.", "caution": "Some of these results are doubtful; see the notes after them.", "zero_of_the_shifts": "The blank only adds HfO₂ to HfO₂, which should shift nothing, yet its vacuum step lies 0.21 ± 0.05 V from that of the stack with no layer, for an unknown cause. So the zero of these shifts is unsure by about that much, and those from the blank were mostly more negative than the measured ones.", "threshold_shift_of_all_cells_V": {"mean": -0.26, "standard_error": 0.084, "cells": 127, "mean_from_the_stack_with_no_layer": -0.047}, "r2SCAN": {"vacuum_step_hafnia_less_silica_eV": -1.29, "slab_gap_eV": 4.405, "highest_filled_state_shares": {"O": 0.92, "Si": 0.01, "Hf": 0.06, "Tm": 0.0, "Mg": 0.01}, "lowest_empty_state_shares": {"O": 0.4, "Si": 0.0, "Hf": 0.6, "Tm": 0.0, "Mg": 0.0}, "threshold_shift_V": 0.207, "largest_force_left_eV_per_angstrom": 0.528, "dopants": {"Mg": {"effective_coordination_number": 4.32, "oxygen_bond_angstrom": 2.07, "share_of_its_oxygens_on_Si": 0.11, "share_of_its_oxygens_on_Hf": 1.0}, "Tm": {"effective_coordination_number": 5.57, "oxygen_bond_angstrom": 2.226, "share_of_its_oxygens_on_Si": 0.67, "share_of_its_oxygens_on_Hf": 0.67}}, "Si_O_Si_bridges": 42, "oxygens_on_one_Si": 12, "O_O_bonds": 0}, "structure_from_the_learned_potentials": {"cell_angstrom": [10.5, 10.5, 28.0], "elements": "O O Si Si Si Si O Si O O O Si O O O O O O O O Si Si Si Si O O O O O O O Si O O O O O O Si O Si O O O Si Si Si Si O O Si Si Si O O O Si O O O O O O Si Si Si O O O O O O Hf O O O Hf O Hf O O Hf Hf O Hf O O O O Hf O Hf Hf O O O O O O O O O O O O O O O O Hf O O Hf Hf O Hf O O O O Hf Hf Hf O Hf Hf Hf Hf O O O O O O Hf O O O O Hf Hf O O Hf O Tm O O O Mg Mg O Tm", "tags": "010000111110011101010010010000100010011011011011111011111011000100110000112111222221222122211122112221212111111212222112121212211211222112112121111111111", "positions_angstrom": [[1.488, 1.186, 7.23], [8.31, 1.472, 9.809], [5.208, 3.607, 6.574], [2.001, 6.512, 8.795], [0.108, 1.765, 7.924], [2.524, 10.424, 7.004], [0.554, 3.869, 12.682], [8.779, 10.356, 9.953], [3.0, 3.626, 11.72], [2.91, 1.014, 10.212], [1.184, 1.496, 11.943], [10.142, 4.735, 8.224], [2.964, 9.984, 8.523], [6.353, 0.499, 12.749], [2.361, 2.452, 14.03], [9.249, 8.098, 18.841], [0.076, 7.246, 5.43], [8.397, 7.776, 16.562], [6.92, 10.474, 6.442], [3.951, 10.488, 13.305], [5.449, 0.636, 6.776], [6.545, 5.991, 6.716], [3.948, 4.951, 11.815], [3.738, 6.014, 6.439], [5.057, 3.62, 8.19], [6.731, 3.738, 10.096], [7.717, 6.801, 5.96], [5.443, 2.107, 6.097], [2.614, 6.814, 5.606], [1.752, 9.341, 6.072], [1.956, 7.208, 10.264], [5.653, 4.68, 9.254], [9.348, 0.839, 7.415], [1.266, 7.563, 7.799], [8.869, 5.341, 12.729], [9.539, 5.99, 7.404], [3.376, 6.123, 8.024], [3.39, 8.233, 14.79], [9.432, 3.833, 12.953], [9.103, 8.836, 6.545], [2.809, 9.385, 13.845], [0.579, 2.092, 9.441], [10.342, 3.314, 7.444], [0.017, 10.319, 10.066], [8.225, 3.09, 10.25], [9.23, 7.217, 6.36], [1.834, 2.886, 12.548], [7.518, 7.729, 15.198], [4.552, 5.218, 10.317], [9.144, 4.197, 9.441], [1.245, 0.958, 10.389], [4.172, 0.146, 9.402], [1.817, 7.293, 11.88], [8.679, 2.965, 11.823], [0.373, 7.015, 12.569], [2.212, 8.779, 12.446], [9.639, 6.526, 13.522], [7.96, 9.428, 8.64], [4.881, 9.993, 10.682], [8.358, 9.674, 11.333], [6.523, 4.466, 6.148], [3.907, 4.44, 6.011], [3.986, 0.092, 6.257], [5.204, 9.971, 12.279], [1.427, 7.761, 6.182], [8.323, 10.082, 7.213], [3.403, 2.614, 16.64], [2.975, 6.234, 12.354], [5.176, 6.732, 6.249], [1.083, 5.178, 8.835], [6.45, 5.825, 8.366], [5.37, 0.556, 8.396], [7.505, 1.636, 18.448], [4.113, 5.295, 16.926], [7.608, 4.24, 20.747], [2.246, 2.958, 18.818], [7.928, 9.89, 13.274], [9.425, 5.578, 18.904], [7.609, 8.021, 22.126], [0.614, 6.774, 20.545], [4.109, 4.246, 20.757], [5.859, 5.356, 21.03], [4.107, 8.024, 22.132], [5.033, 5.004, 12.95], [5.859, 0.112, 21.039], [0.609, 4.245, 20.756], [9.358, 1.475, 22.519], [1.928, 10.314, 14.863], [2.358, 1.48, 22.526], [4.108, 2.776, 22.15], [5.859, 1.477, 22.517], [0.473, 6.843, 18.486], [7.645, 6.616, 18.327], [7.755, 5.035, 16.917], [2.359, 9.172, 22.563], [2.359, 3.924, 22.57], [4.271, 0.266, 16.575], [0.701, 8.429, 17.186], [9.355, 3.92, 22.568], [0.612, 9.499, 20.747], [4.101, 1.527, 20.563], [7.694, 0.142, 17.138], [2.357, 6.73, 22.51], [0.709, 5.462, 17.034], [7.607, 1.522, 20.561], [5.872, 2.74, 18.005], [8.579, 7.792, 13.835], [5.969, 5.544, 18.962], [9.366, 3.279, 14.516], [4.129, 1.725, 14.999], [9.338, 0.33, 14.13], [4.097, 6.775, 20.546], [9.376, 9.492, 17.446], [0.611, 8.022, 22.131], [5.861, 9.168, 22.558], [2.359, 0.118, 21.044], [7.609, 9.495, 20.74], [3.3, 8.285, 17.822], [5.58, 8.452, 12.632], [4.107, 9.499, 20.747], [2.319, 9.668, 16.929], [0.609, 2.775, 22.151], [4.134, 1.626, 18.36], [9.36, 6.725, 22.498], [0.475, 1.838, 18.368], [9.359, 5.356, 21.03], [2.358, 5.362, 21.035], [4.356, 6.72, 18.38], [5.729, 0.348, 18.91], [5.862, 3.922, 22.569], [6.468, 6.547, 15.097], [2.35, 0.356, 18.637], [5.857, 6.728, 22.497], [0.61, 1.527, 20.564], [7.609, 2.773, 22.147], [2.372, 5.779, 18.895], [9.458, 0.397, 18.979], [9.358, 9.165, 22.556], [0.743, 3.018, 16.566], [9.569, 4.42, 16.309], [9.36, 0.112, 21.04], [6.021, 7.865, 17.905], [7.607, 6.768, 20.543], [2.354, 4.283, 17.34], [9.144, 2.773, 17.944], [4.86, 6.909, 13.84], [9.95, 5.912, 14.955], [0.377, 0.44, 16.849], [5.57, 2.862, 15.114], [5.941, 9.666, 17.078], [5.89, 4.221, 16.561], [6.85, 9.194, 15.015], [0.382, 1.471, 14.916]]}, "structure_after_r2SCAN": {"cell_angstrom": [10.5, 10.5, 28.0], "elements": "O O Si Si Si Si O Si O O O Si O O O O O O O O Si Si Si Si O O O O O O O Si O O O O O O Si O Si O O O Si Si Si Si O O Si Si Si O O O Si O O O O O O Si Si Si O O O O O O Hf O O O Hf O Hf O O Hf Hf O Hf O O O O Hf O Hf Hf O O O O O O O O O O O O O O O O Hf O O Hf Hf O Hf O O O O Hf Hf Hf O Hf Hf Hf Hf O O O O O O Hf O O O O Hf Hf O O Hf O Tm O O O Mg Mg O Tm", "tags": "010000111110011101010010010000100010011011011011111011111011000100110000112111222221222122211122112221212111111212222112121212211211222112112121111111111", "positions_angstrom": [[1.488, 1.186, 7.23], [8.344, 1.452, 9.766], [5.208, 3.607, 6.574], [2.001, 6.512, 8.795], [0.108, 1.765, 7.924], [2.524, 10.424, 7.004], [0.554, 3.845, 12.59], [8.842, 10.346, 9.881], [2.882, 3.729, 11.364], [2.955, 1.021, 10.223], [1.177, 1.498, 11.884], [10.142, 4.735, 8.224], [2.964, 9.984, 8.523], [6.407, 0.247, 12.505], [2.584, 2.576, 13.731], [9.589, 8.165, 18.308], [0.076, 7.246, 5.43], [8.472, 7.842, 16.149], [6.92, 10.474, 6.442], [4.04, 10.497, 13.098], [5.449, 0.636, 6.776], [6.545, 5.991, 6.716], [3.889, 4.956, 11.756], [3.738, 6.014, 6.439], [5.057, 3.62, 8.19], [6.728, 3.707, 10.073], [7.717, 6.801, 5.96], [5.443, 2.107, 6.097], [2.614, 6.814, 5.606], [1.752, 9.341, 6.072], [2.064, 7.248, 10.208], [5.653, 4.68, 9.254], [9.348, 0.839, 7.415], [1.266, 7.563, 7.799], [8.868, 5.32, 12.507], [9.539, 5.99, 7.404], [3.376, 6.123, 8.024], [3.332, 8.424, 14.835], [9.424, 3.835, 12.864], [9.103, 8.836, 6.545], [2.882, 9.458, 13.659], [0.619, 2.118, 9.427], [10.342, 3.314, 7.444], [0.087, 10.314, 9.941], [8.223, 3.066, 10.218], [9.23, 7.217, 6.36], [1.87, 2.942, 12.33], [7.536, 7.689, 14.837], [4.644, 5.302, 10.355], [9.146, 4.185, 9.436], [1.279, 0.95, 10.332], [4.172, 0.146, 9.402], [1.84, 7.31, 11.792], [8.675, 2.895, 11.787], [0.339, 7.037, 12.295], [2.219, 8.778, 12.356], [9.636, 6.532, 13.252], [7.96, 9.428, 8.64], [4.866, 9.799, 10.566], [8.534, 9.621, 11.259], [6.523, 4.466, 6.148], [3.907, 4.44, 6.011], [3.986, 0.092, 6.257], [5.213, 9.718, 12.152], [1.427, 7.761, 6.182], [8.323, 10.082, 7.213], [3.832, 2.804, 16.155], [2.921, 6.223, 12.348], [5.176, 6.732, 6.249], [1.083, 5.178, 8.835], [6.45, 5.825, 8.366], [5.37, 0.556, 8.396], [7.776, 1.706, 17.942], [4.286, 5.607, 16.172], [7.906, 4.264, 20.217], [2.604, 2.964, 18.309], [8.085, 9.915, 13.155], [9.78, 5.645, 18.232], [7.907, 8.045, 21.596], [0.912, 6.799, 20.015], [4.407, 4.27, 20.227], [6.157, 5.381, 20.501], [4.405, 8.048, 21.602], [4.772, 4.802, 13.06], [6.157, 0.137, 20.509], [0.907, 4.269, 20.227], [9.656, 1.5, 21.989], [1.986, 10.478, 14.511], [2.656, 1.504, 21.996], [4.406, 2.8, 21.62], [6.157, 1.502, 21.987], [0.914, 7.039, 17.904], [7.891, 6.691, 17.849], [7.931, 5.09, 16.555], [2.657, 9.197, 22.033], [2.657, 3.949, 22.04], [4.441, 0.325, 16.143], [0.813, 8.508, 16.45], [9.653, 3.945, 22.038], [0.91, 9.523, 20.217], [4.399, 1.551, 20.034], [7.938, 0.253, 16.6], [2.655, 6.754, 21.98], [1.128, 5.644, 16.482], [7.905, 1.547, 20.031], [6.151, 2.818, 17.543], [8.578, 7.807, 13.493], [6.158, 5.643, 18.439], [9.392, 3.32, 14.417], [4.41, 1.775, 14.545], [9.479, 0.246, 14.148], [4.395, 6.799, 20.016], [9.599, 9.58, 16.909], [0.909, 8.047, 21.601], [6.159, 9.192, 22.028], [2.657, 0.142, 20.514], [7.907, 9.519, 20.21], [2.992, 8.142, 17.691], [5.184, 8.199, 12.638], [4.405, 9.524, 20.217], [2.48, 9.679, 16.495], [0.906, 2.8, 21.621], [4.402, 1.699, 17.87], [9.658, 6.75, 21.968], [0.794, 1.902, 17.954], [9.657, 5.38, 20.5], [2.656, 5.387, 20.505], [4.556, 6.819, 17.879], [6.024, 0.402, 18.398], [6.16, 3.946, 22.039], [6.609, 6.418, 14.725], [2.633, 0.385, 18.21], [6.155, 6.752, 21.967], [0.908, 1.552, 20.034], [7.907, 2.798, 21.617], [2.719, 5.66, 18.419], [9.697, 0.44, 18.469], [9.655, 9.19, 22.026], [1.027, 3.133, 16.199], [9.833, 4.568, 16.181], [9.658, 0.136, 20.51], [6.118, 7.981, 17.4], [7.905, 6.793, 20.013], [2.659, 4.347, 16.827], [9.439, 2.858, 17.562], [4.603, 6.68, 14.099], [9.982, 5.986, 14.689], [0.677, 0.528, 16.481], [6.008, 2.683, 14.654], [6.188, 9.797, 16.591], [6.198, 4.211, 15.979], [6.828, 9.136, 14.692], [0.518, 1.61, 14.586]]}, "notes_on_the_results": {"known_limit": "Where our DFT code holds a lanthanide's 4f shell in the core, it uses pslibrary's PAW files with an added f projector. That projector was set by agreement with VASP, so a repeat in VASP isn't wholly independent. "}, "run_times": ["melt and quench of 2 cells with the learned potential PET-MAD, 64 runs (153 atoms): 1,889 to 3,567 s each on 4 vCPUs (AMD EPYC, Intel Xeon).", "r²SCAN relaxation in our DFT code, 128 runs (153 atoms): 100 to 646 s each on 16 vCPUs (AMD EPYC, Intel Xeon).", "HSE06 single point in our DFT code, 4 runs (153 atoms): 414 to 759 s each on 16 vCPUs (AMD EPYC)."]}